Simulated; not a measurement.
{"formula": "MnPd5Bi", "space_group": "P4/mmm", "property": "magnetic moments under pressure", "method": {"name": "r²SCAN, from cells of slightly less and more volume with the shape and atoms relaxed, at 0 K", "program": "dft", "known_error": "In our tests of r²SCAN on three strongly magnetic metals, the net moment's fall with pressure was within 12% of the measured one in two of them, but three times too small in YFe₂, and in 29 crystals whose d ln m/d ln V was 1 or more, another meta-GGA found no magnetic order in half, and typically differed by a factor of two in the rest."}, "notes": ["The values leave out spin–orbit coupling.", "The remaining notes are on the crystal's structure and ground state.", "r²SCAN can give a metal moments that are too large, or that the real one lacks, and can choose the wrong order."], "values": {"log_moment_slope_with_log_volume": 0.16, "hydrostatic_bulk_modulus_GPa": 135}, "structure": {"cell": {"a": 3.975, "c": 7.655}, "sites": [["Mn", "1a", 0, 0, 0], ["Pd", "1c", 0.5, 0.5, 0], ["Pd", "4i", 0, 0.5, 0.2493], ["Bi", "1d", 0.5, 0.5, 0.5]], "relaxed_in": "r²SCAN", "starting_structure": "a calculated one from the Alexandria database"}, "ground_state": {"method": "r²SCAN", "program": "dft", "energy_above_hull_meV_per_atom": 17, "magnetic_order": "ferromagnetic"}, "notes_on_the_results": {"notes": ["With 2% less and more volume (steps of 0.02 in ln V), and the shape and atoms relaxed, in the same magnetic order, the pressure changes by +2.85 and −2.55 GPa, which is a bulk modulus of 135 GPa. Each 1% of volume changes a by 0.37% and c by 0.26%.", "The integral of the spin density's size, which is 0.72 μB per atom, changes by −0.33% when squeezed and by +0.31% when stretched, so d ln m/d ln V is 0.16. The net moment changes by −0.018 and +0.019 μB per formula unit."]}, "run_times": {"this_property": ["r²SCAN relaxation in a fixed cell, 5 runs (7 atoms, 810 k-points, spin-polarised): from 13 s (1 step) to 22 s (3 steps) on 16 vCPUs (AMD EPYC), summing to 86 s."]}}